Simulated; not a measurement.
{"material": "amorphous Ge₂₅Ga₁₉Se₄₆Te₁₀", "nominal_atomic_percent": {"Ga": 19.0, "Ge": 25.0, "Se": 46.0, "Te": 10.0}, "how_its_cells_were_made": "A learned potential (a NEP) cooled 6 melts of about 100 atoms (starting temperature 1200 K) at 0.7 K/ps, under 0.3 GPa, and another, PET-MAD, annealed them. VASP, in r²SCAN+rVV10 without spin, then relaxed each glass's atoms and volume at 0 K. The melts were cooled under a load, which was chosen to bring six trial glasses near their measured densities. So fast a quench leaves more disorder than a real glass has, and the composition may really crystallise or unmix.", "cell": "Number 6 of 6. One cell's values scatter about the glass's.", "atoms_in_the_cell": {"Ga": 20, "Ge": 26, "Se": 48, "Te": 10}, "structure": {"method": "A learned potential's quench, last relaxed in r²SCAN+rVV10 by our DFT code.", "cubic_cell_side_angstrom": 14.172, "positions_angstrom": {"Ga": [[5.51, 13.99, 2.06], [9.65, 5.34, 13.1], [6.41, 6.9, 8.82], [3.54, 12.38, 3.79], [12.67, 0.67, 14.05], [11.25, 1.77, 8.29], [0.16, 12.28, 2.29], [8.44, 0.79, 5.8], [12.0, 10.43, 10.78], [2.35, 0.44, 0.78], [7.77, 1.82, 13.01], [9.96, 0.72, 1.87], [7.97, 0.2, 9.46], [7.13, 3.12, 3.34], [6.34, 6.64, 12.62], [3.8, 9.4, 7.96], [8.22, 6.17, 5.29], [4.49, 9.24, 11.03], [8.5, 8.99, 10.72], [10.67, 4.11, 5.68]], "Ge": [[11.16, 7.76, 4.46], [11.17, 8.13, 13.45], [4.94, 0.55, 12.23], [0.68, 4.02, 13.93], [9.69, 7.01, 2.19], [12.77, 10.64, 5.04], [13.1, 10.95, 7.96], [5.61, 7.05, 3.08], [2.23, 11.92, 9.78], [2.24, 5.43, 1.11], [10.74, 12.48, 8.32], [12.16, 13.16, 4.86], [13.66, 5.22, 7.45], [4.56, 1.42, 8.43], [10.34, 11.19, 2.15], [12.84, 3.66, 12.4], [4.75, 7.07, 5.35], [13.2, 5.22, 3.46], [2.49, 8.79, 2.88], [0.41, 7.68, 9.55], [1.11, 8.11, 12.45], [3.04, 2.74, 6.89], [4.63, 4.33, 11.01], [2.5, 13.11, 7.43], [0.64, 2.82, 9.85], [3.22, 3.84, 4.37]], "Se": [[2.69, 6.08, 5.38], [7.75, 7.98, 3.75], [12.37, 3.7, 9.15], [6.68, 2.19, 9.15], [9.81, 13.86, 4.08], [6.6, 9.04, 12.3], [2.56, 2.51, 13.93], [13.36, 12.26, 10.05], [10.13, 7.23, 11.46], [0.42, 13.31, 0.12], [5.56, 2.77, 12.95], [3.35, 0.62, 3.04], [13.9, 0.01, 3.66], [9.17, 4.43, 3.7], [2.76, 9.88, 12.53], [4.32, 13.32, 14.07], [7.9, 8.67, 8.47], [12.73, 10.49, 2.42], [4.72, 11.1, 9.45], [1.33, 1.04, 7.03], [5.91, 12.11, 3.4], [12.34, 14.1, 7.09], [7.0, 5.36, 10.59], [4.07, 7.42, 9.37], [0.88, 4.74, 11.5], [12.99, 3.61, 5.49], [11.68, 6.01, 0.2], [10.45, 9.9, 5.32], [4.81, 13.65, 7.08], [2.15, 11.66, 5.57], [6.39, 1.65, 4.99], [10.28, 6.39, 6.51], [7.53, 1.37, 1.43], [1.78, 4.44, 8.23], [4.06, 6.04, 12.71], [6.27, 5.55, 6.64], [4.63, 8.49, 1.56], [1.1, 3.98, 2.93], [9.7, 11.03, 11.03], [12.31, 8.74, 9.03], [1.38, 9.61, 8.29], [9.36, 2.68, 7.1], [4.95, 9.33, 5.91], [2.35, 11.18, 2.0], [13.3, 1.29, 11.86], [10.37, 0.23, 9.98], [9.55, 9.21, 0.71], [7.72, 5.78, 0.22]], "Te": [[8.09, 12.83, 7.32], [11.75, 2.53, 1.51], [0.72, 7.67, 1.07], [13.73, 7.55, 4.92], [10.56, 13.09, 0.06], [7.26, 13.53, 11.92], [13.11, 9.83, 13.04], [2.99, 0.62, 10.53], [5.2, 4.57, 2.29], [9.78, 2.99, 12.0]]}}, "density": {"method": "The volume that VASP's r²SCAN+rVV10 gave after the learned potential's quench.", "known_error": "It was about 4% under the measured density in 32 chalcogenide glasses and films.", "g_per_cm3": 4.87}, "thermal_conductivity": {"method": "Calculated by the harmonic theory of Allen and Feldman, in r²SCAN+rVV10 without spin, by our plane-wave PAW DFT code. That relaxed the cell's atoms again at its volume, to 0.003 eV/Å, and found its force constants by perturbation theory, at 420 eV and Γ. They were interpolated to 4×4×4 wavevectors, with the long-ranged forces of the Born charges. A mode's diffusivity sums its couplings to the others by the heat flux, and we gave that sum's delta function a Gaussian's standard deviation of 0.4 meV, which is four spacings of the lower half of the modes. The modes have Bose–Einstein statistics, and the structure is frozen at every temperature. Anharmonicity, the long free paths of sound waves, any electrons' heat and a film's interfaces are left out.", "known_error": "It usually reads low, and it failed its check on changes. For about 35 chalcogenide glasses and films at room temperature, it gave a median of about 0.75 of the measured value, and 0.6 to 1.15 for eight in ten. Most bulk selenides read about 0.7, as did Ge₂Sb₂Te₅, the best-measured film, while one laboratory's films and two Te-rich glasses mostly read high. It followed the changes among bulk Ge–Ga–Se glasses, but among like tellurides it did worse than assuming none. Other temperatures are unchecked, and many such glasses soften or crystallise below 600 K.", "at_300_k_w_per_m_k": 0.198, "along_x_y_and_z_at_300_k_w_per_m_k": [0.213, 0.176, 0.204], "by_temperature_w_per_m_k": {"100 K": 0.175, "150 K": 0.188, "200 K": 0.194, "250 K": 0.196, "300 K": 0.198, "400 K": 0.2, "500 K": 0.2, "600 K": 0.201}}, "dielectric_response": {"method": "Perturbation theory in r²SCAN+rVV10 by our DFT code, on one shifted k-point, with the ions' part from the harmonic modes at Γ. One soft mode can dominate that part in a cell.", "known_error": "These weren't checked against measurements, and defect levels in a quenched cell's gap can inflate them. In 99 chalcogenide cells the electronic constant was a median 6% above that of a method in VASP, and the static one 9%. In this cell, the program warned that the k-points may be too few for this response.", "electronic_dielectric_constant": 10.8, "static_dielectric_constant": 20.7, "mean_born_charges_e": {"Ga": 2.58, "Ge": 2.21, "Se": -1.97, "Te": -1.41}}, "run_times": ["r²SCAN+rVV10 relaxation, perturbation theory with a field and Allen–Feldman sums in our DFT code (104 atoms): 3,986 s on 16 vCPUs (AMD EPYC)."]}